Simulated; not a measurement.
{"formula": "Rb4Na2BiP", "space_group": "P-6m2", "property": "effective masses", "method": {"name": "r²SCAN+rVV10 without spin–orbit coupling or phonons, as the bare bands' conductivity masses, averaged over each edge's carriers at 300 K", "program": "The DFT code and BoltzTraP2 26.3.1", "known_error": "In our tests on two lead chalcogenides, of whose gaps spin–orbit coupling takes much, masses without it were about four times the measured ones or more."}, "notes": ["A carrier's mass is the harmonic mean over directions.", "The distance to the next band is the least at one k-point, among the states within 0.1 eV of the edge.", "Spin–orbit coupling splits a degenerate valence top, and can make the holes' density-of-states mass lighter.", "The remaining notes are on the crystal's structure and ground state.", "Without spin–orbit coupling, the gap in r²SCAN+rVV10 of a compound of Pb, Bi or Po can be far wider than the real one, as it is in PbTe and Bi₂Te₃.", "With spin–orbit coupling a gap in r²SCAN+rVV10 is usually too narrow, so it needn't be nearer the real one than the gap without."], "caution": "Some of these results are doubtful; see the notes after them.", "values": {"electron_mass_mₑ": 0.14, "electron_masses_by_direction_mₑ": {"in the ab plane": 0.12, "along c": 0.17}, "electron_density_of_states_mass_mₑ": 0.13, "effective_density_of_conduction_states_at_300_K_per_cm3": 1.1e+18, "conduction_bottom_at": "Γ", "distance_to_the_next_conduction_band_eV": 1.89, "hole_mass_mₑ": 2.6, "hole_masses_by_direction_mₑ": {"in the ab plane": 1.9, "along c": 11}, "hole_density_of_states_mass_mₑ": 4.1, "effective_density_of_valence_states_at_300_K_per_cm3": 2.1e+20, "valence_top_at": "Γ", "distance_to_the_next_valence_band_eV": 0.0}, "structure": {"cell": {"a": 5.545, "c": 11.322}, "sites": [["Rb", "2g", 0, 0, 0.3456], ["Rb", "2h", "1/3", "2/3", 0.1764], ["Na", "1e", "2/3", "1/3", 0], ["Na", "1f", "2/3", "1/3", 0.5], ["Bi", "1a", 0, 0, 0], ["P", "1d", "1/3", "2/3", 0.5]], "relaxed_in": "r²SCAN+rVV10", "starting_structure": "a calculated one from the Open Quantum Materials Database"}, "ground_state": {"method": "r²SCAN+rVV10", "program": "dft", "energy_above_hull_meV_per_atom": 30, "magnetic_order": "none"}, "notes_on_the_results": {"notes": ["Spin–orbit coupling, which is left out, takes much of HSE06's gap, so the real masses may be far from these, and even several times lighter.", "Two bands meet at the valence top, to within 5 meV.", "With spin–orbit coupling HSE06 leaves little or no gap, so the real crystal may be a semimetal without these band edges."]}, "run_times": {"this_property": ["r²SCAN+rVV10 single point with band energies, 3 runs (8 atoms, 108 k-points): from 20 s (bands at 30 k-points) to 26 s (bands at 29 k-points) on 4 vCPUs (Intel Xeon), summing to 71 s.", "r²SCAN+rVV10 single point with band energies, 3 runs (8 atoms, 108 k-points): from 10 s (bands at 98 k-points) to 32 s (bands at 320 k-points) on 16 vCPUs, summing to 57 s.", "BoltzTraP2, band interpolation and Boltzmann transport (8 atoms, 5 bands, 181 irreducible k-points): 10 s on 4 vCPUs (Intel Xeon).", "Together these used 21 vCPU-minutes."]}}